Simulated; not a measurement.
{"formula": "AuSbO3", "space_group": "C2/m", "property": "Seebeck coefficient against doping and temperature", "of": {"carriers": "holes"}, "method": {"name": "Boltzmann equation at a constant relaxation time, on r²SCAN's bands with spin–orbit coupling", "program": "The DFT code and BoltzTraP2 26.3.1", "known_error": "In our tests on six undoped semimetals at 300 K, it had the wrong sign in four, and missed the measured coefficients by 9 to 177 μV/K. In later tests with the DFT code on ScAs and WSi₂, whose bands overlap by over 1 eV, it had the right signs, and missed their small coefficients by up to 7 μV/K. In our tests on 18 doped crystals with gaps under 1 eV in r²SCAN, it missed 76 measured coefficients by 24 μV/K in the median, and nine in ten by under 100."}, "notes": ["BoltzTraP2 interpolated the bands from 403 k-points that symmetry leaves distinct, and misses further points near the edges by about 1 meV.", "Each mass is that of one parabolic band with as many holes and the same conductivity or Seebeck coefficient. Those are of the holes alone, and count the undoped crystal's own among them.", "The values without an axis are for grains of all orientations side by side. In so low a symmetry the axes are the conductivity's principal ones, which are found anew at each doping and temperature.", "While one sign of carrier conducts, the coefficient depends on how the relaxation time changes with energy, and not on its length. The second set of values has scattering in proportion to the density of states, which in doped crystals missed measurements by more, nearly always falling short, and sometimes had the wrong sign. Among undoped semimetals it had the measured sign in CoSi, NbP, NbAs, TaAs and ScAs, but on r²SCAN's bands not in Fe₂VAl.", "Doping only moves the Fermi level in the static crystal's bands, which is crude at 10²¹ per cm³. Phonon drag and polarons are left out, and whether the crystal can be so doped or so heated isn't calculated."], "caution": "Some of these results are doubtful; see the notes after them.", "structure": {"cell": {"a": 5.394, "b": 9.218, "c": 6.471, "beta": 105.76}, "sites": [["Au", "4g", 0, 0.1813, 0], ["Sb", "4h", 0, 0.34, 0.5], ["O", "4i", 0.4458, 0, 0.6832], ["O", "8j", 0.1294, 0.1893, 0.329]], "relaxed_in": "r²SCAN", "starting_structure": "a calculated one from the Open Quantum Materials Database"}, "values": {"net_doping_per_cm3": [1e+18, 1e+19, 1e+20, 1e+21], "seebeck_coefficient_microvolt_per_K": {"300 K": [-11, 1, 73, 38], "600 K": [-25, -20, 27, 70], "900 K": [-33, -29, 2, 88]}, "seebeck_coefficient_with_scattering_by_density_of_states_microvolt_per_K": {"300 K": [-73, -66, -3, 14], "600 K": [-104, -102, -80, 30], "900 K": [-102, -102, -97, 18]}, "seebeck_coefficient_by_axis_microvolt_per_K": {"best conducting": {"300 K": [-6, 4, 73, 43], "600 K": [-21, -14, 50, 80], "900 K": [-29, -23, 33, 106]}, "second": {"300 K": [-5, 6, 57, 39], "600 K": [-26, -24, -9, 74], "900 K": [-36, -37, -43, 93]}, "third": {"300 K": [-34, -17, 101, 23], "600 K": [-32, -26, 34, 32], "900 K": [-34, -31, 5, 25]}}, "conductivity_over_relaxation_time_1e18_per_ohm_m_s": {"300 K": [3.8, 3.8, 4.9, 21], "600 K": [7.2, 7.1, 7.2, 20], "900 K": [11, 11, 10, 20]}, "conductivity_over_relaxation_time_by_axis_1e18_per_ohm_m_s": {"best conducting": {"300 K": [5.3, 5.3, 6.8, 33], "600 K": [9.2, 9.2, 9.5, 33], "900 K": [13, 13, 13, 33]}, "second": {"300 K": [3.9, 3.9, 5.0, 18], "600 K": [7.1, 7.0, 6.8, 17], "900 K": [10, 10, 9.7, 17]}, "third": {"300 K": [2.2, 2.2, 2.9, 11], "600 K": [5.2, 5.2, 5.2, 11], "900 K": [8.3, 8.2, 8.0, 10]}}, "undoped_seebeck_coefficient_microvolt_per_K": {"300 K": -12, "600 K": -26, "900 K": -33}, "undoped_seebeck_coefficient_with_scattering_by_density_of_states_microvolt_per_K": {"300 K": -74, "600 K": -104, "900 K": -102}, "undoped_seebeck_coefficient_by_axis_microvolt_per_K": {"best conducting": {"300 K": -8, "600 K": -22, "900 K": -30}, "second": {"300 K": -6, "600 K": -26, "900 K": -36}, "third": {"300 K": -36, "600 K": -33, "900 K": -35}}, "undoped_conductivity_over_relaxation_time_1e18_per_ohm_m_s": {"300 K": 3.8, "600 K": 7.2, "900 K": 11}, "undoped_conductivity_over_relaxation_time_by_axis_1e18_per_ohm_m_s": {"best conducting": {"300 K": 5.3, "600 K": 9.2, "900 K": 13}, "second": {"300 K": 3.9, "600 K": 7.1, "900 K": 10}, "third": {"300 K": 2.2, "600 K": 5.2, "900 K": 8.3}}, "undoped_carriers_of_each_sign_per_cm3": {"300 K": 3.7e+19, "600 K": 8.7e+19, "900 K": 1.4e+20}, "fermi_level_below_the_valence_band_top_eV": {"300 K": [0.01, 0.01, 0.05, 0.23], "600 K": [-0.01, -0.01, 0.03, 0.22], "900 K": [-0.03, -0.03, 0.0, 0.2]}, "conductivity_mass_in_electron_masses": {"300 K": [0.64, 0.65, 0.74, 1.4], "600 K": [0.93, 0.94, 0.98, 1.4], "900 K": [1.1, 1.1, 1.2, 1.5]}, "seebeck_mass_in_electron_masses": {"300 K": [1.2, 1.2, 1.1, 1.3], "600 K": [1.2, 1.2, 1.2, 1.3], "900 K": [1.2, 1.2, 1.2, 1.2]}, "highest_power_factor_over_relaxation_time_1e10_W_per_m_K2_s": {"300 K": 3.8, "600 K": 10, "900 K": 16}, "doping_at_that_power_factor_per_cm3": {"300 K": 2e+20, "600 K": 9e+20, "900 K": 1e+21}, "seebeck_coefficient_at_that_power_factor_microvolt_per_K": {"300 K": 73, "600 K": 73, "900 K": 88}, "overlap_of_these_bands_eV": 0.03}, "ground_state": {"method": "r²SCAN", "program": "dft", "energy_above_hull_meV_per_atom": 40, "magnetic_order": "none"}, "notes_on_the_results": {"notes": ["The undoped crystal's own electrons and holes change the coefficient by 10 μV/K or more up to 10²⁰ per cm³ at 300 K, up to 10²⁰ at 600 K and up to 10²¹ at 900 K, and the second set's often at heavier doping and lower temperature too. Those values, of which some even have their sign reversed, hang on the overlap, and on giving electrons and holes the same relaxation time. r²SCAN can close a real gap. HSE06 gives these bands a gap of 0.44 eV.", "The bands have an overlap of 0.03 eV, against a gap or overlap of under 0.05 eV without spin–orbit coupling. A narrow gap or an overlap can change much with the method, and these results with it.", "Within 0.3 eV of their top, the valence bands have maxima at a point near k = (0.05, 0, −0.15) (2 valleys). Here k is in the reciprocal axes of the conventional cell. Valleys with a barrier of under 15 meV between them count as one.", "If the real crystal has a gap, even HSE06 may leave it too narrow or closed, since the structure was relaxed without one, which can move the bonds that set it.", "The undoped values hang on the overlap, and the coefficient above all on the assumption that electrons and holes have the same relaxation time.", "The highest power factor is sought among the dopings of 10¹⁷ to 10²¹ per cm³ that give the coefficient the carriers' own sign, and leave the Fermi level within 0.5 eV of the overlap. At 900 K it is still rising at one of those limits. At 300, 600 and 900 K its coefficient is under 100 μV/K in size, so the carriers' own conduction of heat would leave a poor thermoelectric.", "The remaining notes are on the crystal's structure and ground state.", "The ground state's bands, in r²SCAN, touch or overlap only slightly, and that functional can close a real gap."]}, "run_times": {"this_property": ["r²SCAN+SOC single point with band energies, 4 runs (10 atoms, 360 k-points): from 22 s (bands at 110 k-points) to 63 s (bands at 108 k-points) on 16 vCPUs, summing to 3.3 min.", "BoltzTraP2, band interpolation and Boltzmann transport (10 atoms, 2 bands, 403 irreducible k-points): 19 s on 4 vCPUs (Intel Xeon).", "BoltzTraP2, band interpolation and search for valleys (10 atoms, 2 bands, 403 irreducible k-points): 18 s on 4 vCPUs (Intel Xeon).", "Together these used 55 vCPU-minutes."]}}